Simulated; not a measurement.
{"formula": "Ba9Sr4Ca2", "space_group": "P-3m1", "property": "orbital make-up of the electronic states", "method": {"name": "r²SCAN, with Löwdin's projections of the states", "program": "our DFT code", "known_error": "In our tests on 61 crystals, our DFT code and VASP agreed within 0.05 eV on a centre and 1 point on a share nine times in ten, but another choice of orbitals often changes a share by 10 to 60% of itself, and typically moves a centre by 0.1 eV, or by 0.3 for an early metal's d and 0.7 for a metal's p."}, "notes": ["Our DFT code projects the states on free atoms' orbitals, made orthogonal by Löwdin's method, and our own script averages over energy, so counts and shares are approximate."], "caution": "Some of these results are doubtful; see the notes after them.", "structure": {"cell": {"a": 6.995, "c": 21.528}, "sites": [["Ba", "1a", 0, 0, 0], ["Ba", "2c", 0, 0, 0.2033], ["Ba", "2c", 0, 0, 0.3974], ["Ba", "2d", "1/3", "2/3", 0.0712], ["Ba", "2d", "1/3", "2/3", 0.4636], ["Sr", "2d", "1/3", "2/3", 0.6725], ["Sr", "2d", "1/3", "2/3", 0.8657], ["Ca", "2d", "1/3", "2/3", 0.2687]], "relaxed_in": "r²SCAN", "starting_structure": "a calculated one from the Alexandria database"}, "values": {"filled_shells": null, "shares_at_the_fermi_level_percent": null}, "ground_state": {"method": "r²SCAN", "program": "our DFT code", "energy_above_hull_meV_per_atom": 17, "magnetic_order": "ferromagnetic", "kind_of_order_is_decided_in_this_method": false}, "notes_on_the_results": {"notes": ["A run for this analysis departs from the ground state's: a moment differs by 0.65 μB. So one of the two isn't converged, or they are in different states. For that reason its figures, which follow, don't count as the crystal's values. Filled states per atom, of the shells that this analysis covers, with their centre, and in brackets their mean energies around the 10% and the 90% mark: Ba 5p, 6.0 electrons at −14.67 eV (−14.86 to −14.54). Energies are from the Fermi level, and states are counted down to −17 eV. A shell may have gaps between its marks, and a little weight in a distant band can pull either one far out.", "A run for this analysis departs from the ground state's: a moment differs by 0.65 μB. So one of the two isn't converged, or they are in different states. For that reason its figures, which follow, don't count as the crystal's values. States at the Fermi level, per eV and per atom of each element: Ba 5d 0.714, Sr 4d 0.562 and Ca 3d 0.396. So the states there are 58% Ba 5d, 20% Sr 4d, 7% Ca 3d and 14% in other orbitals. The d shells of Ba, Sr and Ca are wide enough to take in part of their neighbours' states, so their shares can be too high. All the states, of both spins, per eV and atom: 0.735 at the Fermi level. Below it they average 1.388 over 0.3 eV and 1.003 over 1.5 eV, and above it 1.402 and 2.002. Averaged over about 0.1 eV, the curve that gives those means has 1.348 at its own Fermi level, so the figures at the Fermi level depend much on how the states are smeared and sampled. Within 1.5 eV of the Fermi level, and averaged over about 0.1 eV, that density is highest (2.45) at +1.00 eV. It is lowest (0.54) at the lower end of that range.", "The remaining notes are on the crystal's structure and ground state.", "The magnetic order is undecided, since a rougher run with opposed spins, which are slight within the atomic spheres, ended near or below parallel spins and wasn't followed up. DFT often gives a metal weak moments that the real one lacks, so this one's may not be real.", "A distortion to a lower symmetry strains the crystal by up to 0.5% and shifts atoms by up to 0.02 Å, which is averaged out in the structure that is given."]}, "run_times": {"this_property": ["Our DFT code, r²SCAN single point with density of states, 2 runs (30 atoms, 45 k-points, 180-point k-mesh for the density of states, spin-polarised): 39 to 42 min each on 32 vCPUs (Intel Xeon).", "Our DFT code, r²SCAN single point with density of states, 2 runs (30 atoms, 120 k-points, 180-point k-mesh for the density of states, spin-polarised): 1.7 to 1.9 h each on 16 vCPUs (AMD EPYC).", "Together these used 100 vCPU-hours.", "Of these, the runs added for the analysis of the shells (methods run: r²SCAN) used 52 vCPU-hours.", "Of these, the runs added for the analysis of the Fermi level (methods run: r²SCAN) used 48 vCPU-hours.", "A calculation may also rest on runs that weren't added for it."]}}